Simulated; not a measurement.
{"step": "HfCp(NH)Cl2* + H* → HfCp(NH)Cl* + HCl*", "abbreviations": {"Cp": "cyclopentadienyl, C5H5"}, "face": "HfN(100)", "about": "Part of a network of reactions for the thermal atomic layer deposition of HfN on itself. The slab was cut from the crystal at rev-vdW-DF2's lattice (a = 4.529 Å), and is 6.9 Å thick, with its lowest 50% of atoms held and Hf and N outermost. In rev-vdW-DF2 it had the lowest surface energy of 6 endings with the film's own formula, of 6 low-index faces that aren't polar, each in its smallest cell. In rev-vdW-DF2's tests of this slab with Cl, CO and an adatom, a finer k-mesh than the energies' moved an energy of adsorption by up to 0.02 eV (1.1%), a wider cell (where the site was the same) by 0.01 eV (0.6%), and more held layers by 0.07 eV (3.0%), where the percentages are of those energies' mean size. Its low work function can bring the program's warning of density in the vacuum, but 7.5 Å more vacuum moved the energies of NH₃, NH₂ and Br by at most 0.001 eV (0.1% of their binding). Vibrations are taken on a rigid slab, so by the reduced mass the stretch of a bond to one of its N, other than H's, can be a quarter or more too low.", "method": "Plane-wave PAW DFT in our DFT code. rev-vdW-DF2 made the structures and vibrations, from starts that learned potentials proposed, and r²SCAN+rVV10, optB88-vdW and RPBE are single points on those structures. optB88-vdW is close kin to rev-vdW-DF2, so their agreement shows little, and RPBE has no dispersion, so it binds large fragments too weakly. A star marks what is adsorbed. Each fragment is alone in its cell on a clean face, where a film that grows is crowded and rough. Energies are electronic, with no zero-point energy unless they say so. The slab is Hf40N40, with its lowest 40 atoms held, in a cell of 1.03 nm² by 25 Å, with a dipole correction. Its k-mesh is 2×2 shifted for structures and 3×3 for energies, which are extrapolated from a Gaussian smearing of 0.2 eV. Each energy had a search for lower electronic states. rev-vdW-DF2's also tested for a magnet, and the other methods have spin only where it found one. Wavenumbers are with the slab held still, so by the reduced mass the stretch of a bond to one of its atoms is too low, by up to about half where that atom is much the lighter. Reactants and products are each at their lowest found, and apart, from runs that aren't among those timed here. Atoms count as bonded within 1.22 times the sum of their covalent radii plus 0.1 Å, and hollows of different stacking aren't told apart.", "search": "The learned potential PET-MAD began 36 scans and 80 guesses with the bonds half made, and refined the lowest. Another learned potential climbed from 32 copies of the lowest tops. DFT tried 3 of the lowest paths, and a lower one may exist. Moves between sites and conformers are taken to be faster than the step. One calculator jumped between all these structures, which is the likely cause of any warning on its trajectory's energy.", "known_errors": ["Against 15 barriers of small molecules on Ru, Rh, Ir and NiAl, derived from measurements (three are those of functionals that match molecular beams, one of them RPBE), the mean absolute error was 0.41 eV (46% of the mean size) in rev-vdW-DF2, 0.50 (55%) in r²SCAN+rVV10, 0.35 (39%) in optB88-vdW and 0.16 (18%) in RPBE. On average rev-vdW-DF2 put the 7 from the gas 0.56 eV (77%) too low, the 5 splittings on the surface 0.29 eV (31%) too low and the 3 recombinations 0.28 eV (22%) too high. In rev-vdW-DF2, 29 differences between them of over 0.2 eV (0.87 on average) were 58% off, and 86% had the right sign. So rev-vdW-DF2 missed our pass mark (0.2 eV and 25%, with differences under 50% off and 85% right in sign). RPBE met it. Trends between faces are barely tested. No measured case had a halogen, a precursor or a large ligand, or was on Mo or a silicide.", "In all 26 whole reactions that were checked against tabulated enthalpies (of metal halides, carbonyls and RuO₄), all four methods put the way from the gaseous precursor to the film too far uphill, by a mean 1.6 to 1.9 eV a molecule (47% to 57% of the mean size). Their spread doesn't show this error, and how it's shared among the steps is unknown.", "A random 162 steps were searched again on PET-MAD alone, about three times as hard and from another seed. In rev-vdW-DF2 its top was over 0.1 eV lower (about 14% of a typical barrier) in 24, and that much higher in 11. Only 10 of the lower ones were converged saddles that lead to the products, and those were at most 0.5 eV lower.", "As a test of the program alone, VASP made r²SCAN+rVV10 single points on the same structures for 1099 steps of smaller fragments without spin. Its barriers differed from our DFT code's by a mean 0.004 eV (0.6% of their mean size), and by at most 0.03."], "outcome": "On the lowest proposed path DFT couldn't converge this step's saddle, so the barrier is only an estimate, which may be too high or too low. The top is no stationary point: DFT relaxed it with its reacting coordinates held where PET-MAD's path was highest, and with springs on any other bond within the adsorbate that was about to part. ", "in_rev-vdW-DF2": {"apart": {"HfCp(NH)Cl2*": "Hf to 4 Hf and 1 N; C to 1 Hf; Cl to 1 Hf (×2); N to 1 Hf", "H*": "H to 1 Hf", "HfCp(NH)Cl*": "Hf to 4 Hf and 1 N; Cl to 1 Hf; N to 1 Hf"}, "at_the_top": {"bonds_to_the_slab_Å": {"Hf1–N(s)": [1.96], "Hf1–Hf(s)": [3.09], "Cl12–Hf(s)": [2.48], "Cl13–Hf(s)": [2.72], "H16–Hf(s)": [1.87, 1.88]}, "own_bonds_Å": {"Hf1–C2": 2.51, "Hf1–C4": 2.5, "C2–C4": 1.42, "Hf1–C6": 2.55, "C4–C6": 1.42, "Hf1–C8": 2.58, "C6–C8": 1.42, "Hf1–C10": 2.55, "C2–C10": 1.42, "C8–C10": 1.42, "Hf1–Cl13": 2.59, "Hf1–N14": 2.0}, "bader_charge_e": -1.41, "bader_charges_e": {"Hf1": 2.18, "C2": -0.16, "C4": -0.16, "C6": -0.14, "C8": -0.15, "C10": -0.17, "Cl12": -0.71, "Cl13": -0.72, "N14": -1.41}, "work_function_eV": {"clean": 2.87, "with_it": 3.76}, "d_band_centre_of_the_bonded_atoms_when_clean_eV": 1.44, "largest_move_of_a_slab_atom_Å": 1.76, "wavenumbers_cm-1": "32 38 51 66 73 81 90 109 155 179 221 224 241 251 259 280 466 518 605 606 629 638 704 765 774 784 833 835 865 877 1002 1007 1051 1052 1120 1247 1274 1354 1355 1424 1426 1807 3116 3125 3136 3141 3151 3429"}}, "notes": ["HCl* has no energy, as it relaxed to Cl* + H*."], "doubts": ["Some of these results are doubtful; see the notes after them."], "notes_on_the_results": {"doubts": ["The top moves an atom of the slab by 1.76 Å, so it doesn't simply lie on the face as that was cut.", "No minimum was found for HCl on this face, so the barrier leaves out the products."]}, "run_times": ["a search for a fragment's poses with the learned potential PET-MAD (95 atoms): 781 s on 16 vCPUs (Intel Xeon).", "a search for a step's saddles with the learned potential PET-MAD (96 atoms): 5,600 s on 16 vCPUs (Intel Xeon).", "rev-vdW-DF2 search for a saddle and its ends in our DFT code, with the learned potential PET-MAD choosing the steps, 2 runs (96 atoms): 565 to 2,184 s each on 16 vCPUs (AMD EPYC).", "rev-vdW-DF2 relaxation of a slab in our DFT code (80 atoms): 41 s on 16 vCPUs (AMD EPYC).", "rev-vdW-DF2 single point on a slab in our DFT code, with a search for lower electronic states, 3 runs (80 to 96 atoms): 50 to 641 s each on 16 vCPUs (AMD EPYC, Intel Xeon).", "r²SCAN+rVV10 single point on a slab in our DFT code, with a search for lower electronic states, 2 runs (80 to 96 atoms): 185 to 267 s each on 16 vCPUs (AMD EPYC, Intel Xeon).", "optB88-vdW single point on a slab in our DFT code, with a search for lower electronic states, 2 runs (80 to 96 atoms): 68 to 91 s each on 16 vCPUs (AMD EPYC).", "RPBE single point on a slab in our DFT code, with a search for lower electronic states, 2 runs (80 to 96 atoms): 58 to 60 s each on 16 vCPUs (AMD EPYC).", "searches for saddles and their ends with a learned potential, and not DFT (96 atoms): 35 s on one shared H100.", "rev-vdW-DF2 force constants of an adsorbate by finite differences in our DFT code, 3 runs (96 atoms): 763 to 812 s each on 16 vCPUs (AMD EPYC, Intel Xeon)."]}